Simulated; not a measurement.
{"formula": "In2O3", "space_group": "Ia-3", "property": "relaxed structure and ground state", "method": {"name": "vdW-DF-cx", "program": "VASP 6.6.1", "in_general": "The crystal is relaxed with density functional theory in VASP, a plane-wave PAW code, using vdW-DF-cx, a nonlocal van der Waals functional, with spin. DFT starts from a learned potential's guess (PET-MAD or PET-OMat) where that lies near the starting structure, and from the starting structure too where the guess goes far. A few collinear magnetic orders are tried wherever a moment survives, and the relaxation keeps the starting symmetry unless such an order lowers it. All this is at 0 K, for perfectly ordered crystals, without zero-point energy, spin–orbit coupling or a Hubbard U. VASP gives the energies, forces and stresses, and our own optimiser moves the atoms and the cell, with the stress corrected for the finite cutoff."}, "values": {"volume_Å3_per_atom": 13.18, "density_g_per_cm3": 6.99, "formation_energy_eV_per_atom": -1.683, "band_gap_eV": 1.07, "least_direct_gap_eV": 1.07, "magnetic_order": "none"}, "structure": {"cell": {"a": 10.179}, "sites": [["In", "8a", 0, 0, 0], ["In", "24d", 0.284, 0, 0.25], ["O", "48e", 0.0953, 0.1402, 0.6321]], "relaxed_in": "vdW-DF-cx", "starting_structure": "a measured one from the Crystallography Open Database", "before_relaxation": {"space_group": "Ia-3", "cell": {"a": 10.117}, "sites": [["In", "8a", 0, 0, 0], ["In", "24d", 0.2837, 0, 0.25], ["O", "48e", 0.0942, 0.1412, 0.6296]]}}, "measured": ["Measured at an unlisted temperature: a = 10.117 Å (Marezio, Acta Crystallographica, 1966; COD 2310009). The relaxed volume is 1.9% larger. In the measured cell, the relaxed fractional coordinates put every atom within 0.03 Å of its measured place."], "notes_on_the_results": {"notes": ["Relaxed In₂O₃: space group Ia-3, 40 atoms in the primitive cell, 13.18 Å³ per atom, 6.99 g/cm³", "Neighbours: In1 has 6 O at 2.19 Å [InO₆ octahedron, angles 81 to 99°]. In2 has 6 O (2 at 2.14, 2 at 2.21 and 2 at 2.23 Å). O has 4 In at 2.14 to 2.23 Å. The shortest In–In distance is 3.36 Å.", "Formation energy: −1.683 eV per atom, from tetragonal In (space group I4/mmm) and O₂ molecules.", "Magnetism: no moments survive from a start with parallel spins.", "Band gap (vdW-DF-cx): 1.07 eV, direct, at Γ."]}, "run_times": {"this_calculation": ["The learned potential PET-MAD, first guess at the structure, which DFT may not use (40 atoms): 16 s on 4 vCPUs (Intel Xeon).", "VASP, vdW-DF-cx single point, 2 runs (40 atoms): 3.4 min (2×2×2 k-mesh, spin-polarised, light settings) and 5.2 min (4×4×4 k-mesh) on 32 vCPUs.", "The learned potential PET-OMat, finite-difference Hessian to precondition DFT's relaxation (40 atoms): 9 s on 4 vCPUs (AMD EPYC).", "VASP, vdW-DF-cx relaxation (40 atoms, 2×2×2 k-mesh, 3 steps): 5.5 min on 32 vCPUs (AMD EPYC).", "VASP, vdW-DF-cx single point with band energies (40 atoms, 3×3×3 k-mesh, bands at 27 k-points): 13 min on 32 vCPUs (AMD EPYC).", "Together these used 14 vCPU-hours."]}}